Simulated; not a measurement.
{"formula": "SmNbO4", "space_group": "C2/c", "property": "the electronic and static permittivities, Born charges and optical vibrations at Γ", "method": {"name": "the dielectric response, starting from the crystal as relaxed in HSE06", "program": "our DFT code", "run_in": "HSE06", "as_run": ["Our DFT code calculated the response to a field and the vibrations at Γ by perturbation theory in HSE06, for the relaxed crystal. The force constants come from a coarser k-mesh than usual, and are corrected by the change that r²SCAN shows between the two."], "by_quantity": ["birefringence: HSE06, of the electrons alone, at long wavelengths; in size", "refractive index: HSE06, of the electrons alone, at long wavelengths"], "in_general": "Perturbation theory gives the electronic permittivity and, except in most magnets, the Born charges. Where it can't take the ground state's functional, another stands in. Harmonic vibrations give the ions' part. Against measurements, r²SCAN's electronic permittivity was typically 5% off (HSE06's 2%), at worst 31% high or 66% low, and the top frequency 3%. Across 120 crystals, r²SCAN's static permittivity was typically 4% off below 20, and 21% above. Our DFT code gives the electrons' response and force constants. A repeat uses VASP. Our own scripts take slopes where runs give only forces or Berry phases, impose symmetry and sum rules, find the modes, and apply Gonze and Lee's formulas.", "caveats": ["Our PAW files hold the 4f electrons of Sm in the core, as those of a trivalent ion, so its 4f moments and levels are left out unless a method treats that shell by name."]}, "notes": ["Our DFT code calculated the response to a field and the vibrations at Γ by perturbation theory in HSE06, for the relaxed crystal. The force constants come from a coarser k-mesh than usual, and are corrected by the change that r²SCAN shows between the two."], "structure": {"cell": {"a": 7.18, "b": 11.199, "c": 5.134, "beta": 131.5}, "sites": [["Sm", "4e", 0, 0.1288, 0.25], ["Nb", "4e", 0, 0.6065, 0.25], ["O", "8f", 0.1535, 0.2928, 0.6591], ["O", "8f", 0.2431, 0.467, 0.1918]], "relaxed_in": "HSE06", "starting_structure": "a calculated one from the Materials Project"}, "values": {"electronic_permittivity": 4.2, "static_permittivity": 20.5, "refractive_index": 2.049, "birefringence": 0.1, "lowest_optical_vibration_at_Γ_in_cm⁻¹": 117, "highest_vibration_at_Γ_without_the_longitudinal_shift_in_cm⁻¹": 829, "highest_vibration_at_Γ_with_the_longitudinal_shift_in_cm⁻¹": 857}, "notes_on_the_results": {"notes": ["Electronic permittivity ε∞, with the ions held: 4.03 along b, and from 4.12 to 4.44 in the plane of a and c, with a mean of 4.20. Well below the gap and above the vibrations, the mean gives a refractive index of 2.049, and the birefringence is 0.100.", "Born charges in e, as means over directions: Sm +4.33, Nb +5.44 (principal values +4.80, +5.17 and +6.36), O1 −2.43 (principal values −4.14, −1.89 and −1.26), O2 −2.46 (principal values −3.78, −1.82 and −1.76).", "Static permittivity, with the ions free and the cell held: 12.7 along b, and from 14.5 to 34.4 in the plane of a and c, with a mean of 20.5. Of the 16.3 that the ions add to the mean, 7.83 comes from the vibration at 121 cm⁻¹ (kinetic energy 85% O and 11% Nb), 1.71 from that at 173 cm⁻¹ (72% O and 24% Sm) and 1.55 from that at 240 cm⁻¹ (91% O). The polar vibrations' mean frequency, weighted by what each adds and taken over inverse squares, is 156 cm⁻¹.", "Optical vibrations at Γ, without the longitudinal shift, run from 117 to 829 cm⁻¹, and number 33. The lowest one's kinetic energy is 47% Nb, 33% Sm and 19% O, and the highest one's 96% O. With the field that a long polar wave brings, the highest frequency in any direction is 857 cm⁻¹, and that vibration's kinetic energy is 80% O and 19% Nb."]}, "run_times": {"this_calculation": ["Our DFT code, HSE06 DFPT Γ-point phonons with their ground state (12 atoms, 36 k-points): 8.1 min on 16 vCPUs (AMD EPYC).", "Our DFT code, r²SCAN DFPT Γ-point phonons with their ground state, 2 runs (12 atoms): 85 s (36 k-points) and 1.7 min (60 k-points) on 16 vCPUs.", "Our DFT code, HSE06 single point (12 atoms, 16 k-points): 16 s on 16 vCPUs (AMD EPYC).", "Our DFT code, HSE06 DFPT permittivity and Born charges with their ground state, 2 runs (12 atoms): 5.1 min (75 k-points) and 8.1 min (16 k-points) on 16 vCPUs (AMD EPYC).", "Together these used 6.6 vCPU-hours."]}}